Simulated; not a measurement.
{"step": "ZrCl4* + AlH3* → AlH3Cl* + ZrCl3*", "face": "D0₂₃-ZrAl₃(110)", "about": "Part of a network of reactions for the thermal atomic layer deposition of ZrAl3 on itself. The slab was cut from the crystal at rev-vdW-DF2's lattice (a = 4.007, c = 17.296 Å), and is 8.6 Å thick, with its lowest 57% of atoms held and Al outermost. In rev-vdW-DF2 it had the lowest surface energy of 26 endings of 5 low-index faces that aren't polar, each in its smallest cell, at chemical potentials midway between those of the film's equilibria with its two neighbouring solids. In rev-vdW-DF2's tests of this slab with Cl, CO and an adatom, a finer k-mesh than the energies' moved an energy of adsorption by up to 0.03 eV (1.9%), a wider cell (where the site was the same) by 0.01 eV (0.7%), and more held layers by 0.05 eV (3.6%), where the percentages are of those energies' mean size. The film is taken to be this form of the crystal, though it may grow in another, or be amorphous.", "method": "Plane-wave PAW DFT in our DFT code. rev-vdW-DF2 made the structures and vibrations, from starts that learned potentials proposed, and r²SCAN+rVV10, optB88-vdW and RPBE are single points on those structures. optB88-vdW is close kin to rev-vdW-DF2, so their agreement shows little, and RPBE has no dispersion, so it binds large fragments too weakly. A star marks what is adsorbed. Each fragment is alone in its cell on a clean face, where a film that grows is crowded and rough. Energies are electronic, with no zero-point energy unless they say so. The slab is Al66Zr18, with its lowest 48 atoms held, in a cell of 1.47 nm² by 25 Å, with a dipole correction. Its k-mesh is 2×2 shifted for structures and 3×3 shifted for energies, which are extrapolated from a Gaussian smearing of 0.2 eV. Each energy had a search for lower electronic states. rev-vdW-DF2's also tested for a magnet, and the other methods have spin only where it found one. Wavenumbers are with the slab held still, so by the reduced mass the stretch of a bond to one of its atoms is too low, by up to about half where that atom is much the lighter. Reactants and products are each at their lowest found, and apart, from runs that aren't among those timed here. For a metal complex that any cycle doses, a whole silane, H2, O2, O3 and N2O, that is only among the forms in which it lands from the gas. Atoms count as bonded within 1.22 times the sum of their covalent radii plus 0.1 Å, and hollows of different stacking aren't told apart.", "search": "The learned potential PET-MAD began 18 scans and 40 guesses with the bonds half made, and refined the lowest, which it also tried at 24 other places. Another learned potential climbed from 32 copies of the lowest tops. DFT tried 1 of the lowest paths, and a lower one may exist. Moves between sites and conformers are taken to be faster than the step. One calculator jumped between all these structures, which is the likely cause of any warning on its trajectory's energy.", "known_errors": ["Against 15 barriers of small molecules on Ru, Rh, Ir and NiAl, derived from measurements (three are those of functionals that match molecular beams, one of them RPBE), the mean absolute error was 0.41 eV (46% of the mean size) in rev-vdW-DF2, 0.50 (55%) in r²SCAN+rVV10, 0.35 (39%) in optB88-vdW and 0.16 (18%) in RPBE. On average rev-vdW-DF2 put the 7 from the gas 0.56 eV (77%) too low, the 5 splittings on the surface 0.29 eV (31%) too low and the 3 recombinations 0.28 eV (22%) too high. In rev-vdW-DF2, 29 differences between them of over 0.2 eV (0.87 on average) were 58% off, and 86% had the right sign. So rev-vdW-DF2 missed our pass mark (0.2 eV and 25%, with differences under 50% off and 85% right in sign). RPBE met it. Trends between faces are barely tested. No measured case had a halogen, a precursor or a large ligand, or was on Mo or a silicide.", "In all 26 whole reactions that were checked against tabulated enthalpies (of metal halides, carbonyls and RuO₄), all four methods put the way from the gaseous precursor to the film too far uphill, by a mean 1.6 to 1.9 eV a molecule (47% to 57% of the mean size). Their spread doesn't show this error, and how it's shared among the steps is unknown.", "A random 162 steps were searched again on PET-MAD alone, about three times as hard and from another seed. In rev-vdW-DF2 its top was over 0.1 eV lower (about 14% of a typical barrier) in 24, and that much higher in 11. Only 10 of the lower ones were converged saddles that lead to the products, and those were at most 0.5 eV lower.", "As a test of the program alone, VASP made r²SCAN+rVV10 single points on the same structures for 1099 steps of smaller fragments without spin. Its barriers differed from our DFT code's by a mean 0.004 eV (0.6% of their mean size), and by at most 0.03."], "outcome": "The top is a saddle that was converged on DFT's forces, with a negative curvature along its mode. DFT relaxations from its two sides gave the structures before and after it. Those could stop at 0.05 eV/Å, so either may be a shelf and no true minimum.", "top_above_the_reactants_eV": {"rev-vdW-DF2": 1.21, "r²SCAN+rVV10": 1.35, "optB88-vdW": 1.24, "RPBE": 1.29, "range": "0.14 eV, 11% of their mean size (0.14 eV without RPBE)"}, "reaction_energy_eV": {"rev-vdW-DF2": 0.81, "r²SCAN+rVV10": 0.89, "optB88-vdW": 0.84, "RPBE": 0.72, "range": "0.17 eV, 21% of their mean size (0.08 eV without RPBE)", "signs": "agree"}, "rates": {"about": "By transition-state theory, at kT/h over the highest in free energy of the top and the two sides, with no tunnelling, diffusion or count of equivalent paths. Where two fragments meet, a constant is per site, and is to be multiplied by both coverages. The adsorbate's atoms vibrate harmonically on a rigid slab, with imaginary modes and those under 50 cm⁻¹ raised to that, which understates the entropy of what is loosely bound.", "°C": [200, 300, 400], "forward": {"rev-vdW-DF2_zero_point_change_to_the_top_eV": -0.01, "rev-vdW-DF2_prefactor_over_the_top_at_300_°C_per_s": "9.2e+12", "log10_rate_constant_per_s": {"rev-vdW-DF2": [0.2, 2.4, 4.0], "r²SCAN+rVV10": [-1.3, 1.2, 3.0], "optB88-vdW": [-0.2, 2.1, 3.8], "RPBE": [-0.7, 1.7, 3.4], "range": [1.5, 1.2, 1.0], "range_without_RPBE": [1.5, 1.2, 1.0]}}, "backward": {"rev-vdW-DF2_zero_point_change_to_the_top_eV": 0.01, "rev-vdW-DF2_prefactor_over_the_top_at_300_°C_per_s": "4.6e+12", "log10_rate_constant_per_s": {"rev-vdW-DF2": [8.3, 9.1, 9.6], "r²SCAN+rVV10": [7.7, 8.6, 9.2], "optB88-vdW": [8.3, 9.1, 9.6], "RPBE": [6.5, 7.6, 8.4], "range": [1.8, 1.5, 1.2], "range_without_RPBE": [0.6, 0.5, 0.4]}}}, "in_rev-vdW-DF2": {"apart": {"ZrCl4*": "Zr to 4 Al and 1 Zr; Cl to 1 Al (×4)", "AlH3*": "Al to 2 Al and 1 Zr; H to 1 Al (×2)", "AlH3Cl*": "Al to 4 Al and 1 Zr; Cl to 1 Al; H to 1 Al (×3)", "ZrCl3*": "Zr to 4 Al and 1 Zr; Cl to 1 Al (×3)"}, "along_the_path": {"before": {"eV_against_the_top_on_the_structures_mesh": -0.67, "parting_Zr1–Cl5_Å": 2.51, "forming_Cl5–Al6_Å": 3.72, "bonded": "Zr to 4 Al and 1 Zr; Cl to 1 Al (×4); Al to 3 Al and 1 Zr; H to 1 Zr; H to 1 Al"}, "top": {"eV_against_the_top_on_the_structures_mesh": 0.0, "parting_Zr1–Cl5_Å": 3.71, "forming_Cl5–Al6_Å": 2.3, "bonded": "Zr to 4 Al and 1 Zr; Cl to 1 Al (×4); Al to 2 Al and 1 Zr; H to 1 Al and 1 Zr; H to 1 Al"}, "after": {"eV_against_the_top_on_the_structures_mesh": -0.05, "parting_Zr1–Cl5_Å": 4.38, "forming_Cl5–Al6_Å": 2.31, "bonded": "Zr to 4 Al and 1 Zr; Cl to 1 Al (×4); Al to 2 Al and 1 Zr; H to 1 Al and 1 Zr; H to 1 Al"}}, "at_the_top": {"bonds_to_the_slab_Å": {"Zr1–Zr(s)": [2.98], "Zr1–Al(s)": [3.07, 3.1, 3.14, 3.16], "Cl2–Al(s)": [2.45], "Cl3–Al(s)": [2.45], "Cl4–Al(s)": [2.47], "Cl5–Al(s)": [2.69], "Al6–Al(s)": [2.82, 2.91], "Al6–Zr(s)": [2.97], "H7–Al(s)": [1.85], "H7–Zr(s)": [1.99], "H9–Al(s)": [1.74]}, "own_bonds_Å": {"Zr1–Cl2": 2.48, "Zr1–Cl3": 2.5, "Zr1–Cl4": 2.5, "Cl5–Al6": 2.3, "Al6–H7": 1.89, "Al6–H8": 1.59, "Al6–H9": 1.76}, "bader_charge_e": -2.24, "bader_charges_e": {"Zr1": 1.4, "Cl2": -0.74, "Cl3": -0.74, "Cl4": -0.75, "Cl5": -0.86, "Al6": 1.83, "H7": -0.85, "H8": -0.69, "H9": -0.84}, "work_function_eV": {"clean": 4.21, "with_it": 4.5}, "d_band_centre_of_the_bonded_atoms_when_clean_eV": 1.24, "largest_move_of_a_slab_atom_Å": 0.23, "wavenumbers_cm-1": "55i 54 60 75 86 97 112 120 126 133 141 161 170 192 263 276 311 317 416 490 585 644 1024 1168 1294 1337 1844", "structure_Å": "Zr1 0.00 0.00 1.54; Cl2 -0.23 2.32 2.38; Cl3 -2.35 -0.33 2.33; Cl4 0.61 -2.31 2.25; Cl5 3.31 1.50 2.25; Al6 3.46 3.66 1.47; H7 3.87 5.07 0.29; H8 4.26 4.41 2.63; H9 1.80 4.22 1.64; Zr(s) -0.23 0.04 -1.43; Al(s) -0.78 2.54 0.00; Al(s) -2.72 0.48 0.04; Al(s) 2.41 -0.52 -0.35; Al(s) 0.37 -2.62 -0.19; Al(s) 4.34 1.47 -0.24; Zr(s) 3.76 4.10 -1.44; Al(s) 1.21 4.60 0.05; Al(s) 3.18 6.76 0.01"}}, "run_times": ["a search for a fragment's poses with the learned potential PET-MAD (89 atoms): 1,298 s on 16 vCPUs (Intel Xeon).", "a search for a step's saddles with the learned potential PET-MAD (93 atoms): 654 s on 16 vCPUs (AMD EPYC).", "rev-vdW-DF2 search for a saddle and its ends in our DFT code, with the learned potential PET-MAD choosing the steps (93 atoms): 565 s on 16 vCPUs (Intel Xeon).", "rev-vdW-DF2 relaxation of a slab in our DFT code (84 atoms): 34 s on 16 vCPUs (Intel Xeon).", "rev-vdW-DF2 single point on a slab in our DFT code, with a search for lower electronic states, 3 runs (84 to 93 atoms): 63 to 290 s each on 16 vCPUs (AMD EPYC, Intel Xeon).", "r²SCAN+rVV10 single point on a slab in our DFT code, with a search for lower electronic states, 2 runs (84 to 93 atoms): 99 to 154 s each on 16 vCPUs (AMD EPYC).", "optB88-vdW single point on a slab in our DFT code, with a search for lower electronic states, 2 runs (84 to 93 atoms): 56 to 83 s each on 16 vCPUs (AMD EPYC, Intel Xeon).", "RPBE single point on a slab in our DFT code, with a search for lower electronic states, 2 runs (84 to 93 atoms): 28 to 31 s each on 16 vCPUs (AMD EPYC).", "searches for saddles and their ends with a learned potential, and not DFT (93 atoms): 22 s on one shared H100.", "rev-vdW-DF2 force constants of an adsorbate by finite differences in our DFT code, 2 runs (93 atoms): 235 to 366 s each on 16 vCPUs (AMD EPYC)."]}